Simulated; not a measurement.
{"formula": "Hf2FeCoPt2Al2", "space_group": "P-4m2", "property": "relaxed structure and formation energy", "method": {"name": "r²SCAN", "program": "dft", "known_error": "On magnetic metals in our tests, it missed measured formation enthalpies by 0.08 eV per atom and volumes by 2% on average. Its competing phases and elements may have used any of our builds. Put on one zero, their energies agreed within 0.13 meV per atom in nine of ten, but about one magnetic run in fifty ended in another state."}, "notes": ["A learned potential took the relaxation's first steps, and DFT finished it. No distortion of lower symmetry was looked for, except any that an order of spins or orbitals brings, so the crystal may be unstable against one.", "The values with spin–orbit coupling rest on a further run, with no atom moved and the spins started along c. All the others leave it out.", "The hull is built from a list of measured and predicted phases of these elements, in the same method. Most of those were relaxed by a learned potential and then loosely by DFT, which in a few left the potential's cell as it was.", "In our tests the cohesive energies of 22 transition metals missed by 0.4 eV per atom on average, and a compound carries its elements' errors in proportion.", "The states at the Fermi level are averaged over about 0.1 eV.", "A label such as Pt1 counts that element's sites, in the structure's order.", "Our list of phases has no other structure of this formula, so none was compared.", "r²SCAN puts the magnetic metals Cr, Fe and Co too low in energy beside many of their compounds, so one that has been made can seem unstable, most of all where that element is among its competing phases. In our tests, the formation energies of CoSb, Co₂P, Zr₂Co, HfCo₂, FeGe, FeSi and Cr₃Si lay about 0.1 to 0.2 eV per atom above measured ones, but those of Pt's alloys with Cr or Fe (CrPt₃, FePt, FePt₃ and Fe₃Pt) lay about as far below.", "r²SCAN can give a metal moments that are too large, or that the real one lacks, and can choose the wrong order."], "caution": "Some of these results are doubtful; see the notes after them.", "structure": {"cell": {"a": 4.425, "c": 6.257}, "sites": [["Hf", "2g", 0, 0.5, 0.2489], ["Fe", "1a", 0, 0, 0], ["Co", "1c", 0.5, 0.5, 0.5], ["Pt", "1b", 0.5, 0.5, 0], ["Pt", "1d", 0, 0, 0.5], ["Al", "2g", 0, 0.5, 0.7529]], "relaxed_in": "r²SCAN", "before_relaxation": {"source": "a calculated one from the Open Quantum Materials Database", "space_group": "P-4m2", "cell": {"a": 4.426, "c": 6.262}, "sites": [["Hf", "2g", 0, 0.5, 0.2498], ["Fe", "1a", 0, 0, 0], ["Co", "1c", 0.5, 0.5, 0.5], ["Pt", "1b", 0.5, 0.5, 0], ["Pt", "1d", 0, 0, 0.5], ["Al", "2g", 0, 0.5, 0.7505]]}}, "values": {"formation_energy_eV_per_atom": -0.799, "energy_above_hull_meV_per_atom": 95, "cohesive_energy_eV_per_atom": 5.88, "band_gap_eV": 0.0, "states_at_fermi_level_per_eV_per_atom": 0.3, "unenhanced_sommerfeld_coefficient_mJ_per_K2_per_mol_of_atoms": 0.71, "density_g_per_cm3": 12.41, "volume_Å3_per_atom": 15.32, "magnetic_order": "ferrimagnetic", "kind_of_order_is_decided_in_this_method": false, "net_moment_μB_per_formula_unit": 1.63, "formation_energy_with_spin_orbit_eV_per_atom": -0.8, "band_gap_with_spin_orbit_eV": 0.0, "states_at_fermi_level_with_spin_orbit_per_eV_per_atom": 0.3, "dimensions_of_bonding": 3, "is_polar": false, "nearest_neighbours_Å": {"Fe–Al": 2.7, "Pt–Al": 2.7, "Hf–Co": 2.71, "Hf–Fe": 2.71, "Hf–Pt": 2.71}, "neighbours": {"Hf": "2 Fe at 2.71 Å, 4 Pt at 2.71 Å, 2 Co at 2.71 Å and 6 Al (1 at 3.10, 4 at 3.13 and 1 at 3.15 Å)", "Fe": "4 Al at 2.70 Å, 4 Hf at 2.71 Å and 6 Pt at 3.13 Å", "Co": "4 Hf at 2.71 Å, 4 Al at 2.72 Å and 6 Pt at 3.13 Å", "Pt1": "4 Al at 2.70 Å, 4 Hf at 2.71 Å, 2 Co at 3.13 Å and 4 Fe at 3.13 Å", "Pt2": "4 Hf at 2.71 Å, 4 Al at 2.72 Å, 2 Fe at 3.13 Å and 4 Co at 3.13 Å", "Al": "2 Fe at 2.70 Å, 4 Pt (2 at 2.70 and 2 at 2.72 Å), 2 Co at 2.72 Å and 6 Hf (1 at 3.10, 4 at 3.13 and 1 at 3.15 Å)"}, "lowest_mixture_of_other_formulas": [{"formula": "HfPtAl", "space_group": "P-62c", "share_of_atoms": 0.75, "formation_energy_eV_per_atom": -1.118, "structure_is_from": "the Materials Project"}, {"formula": "FeCo", "space_group": "Pm-3m", "share_of_atoms": 0.25, "formation_energy_eV_per_atom": -0.219, "structure_is_from": "the Materials Project"}], "energy_above_that_mixture_meV_per_atom": 95}, "notes_on_the_results": {"notes": ["The formation energy is relative to hcp Hf, ferromagnetic bcc Fe, ferromagnetic fcc Co (lower in r²SCAN than its usual form), fcc Pt and fcc Al.", "The magnetic order is undecided, since the lowest states are too close to rank with confidence."]}, "run_times": {"relaxation_and_ground_state": ["The learned potential PET-OMat, first guess at the structure, which DFT may not use (8 atoms): 7 s on 4 vCPUs (AMD EPYC).", "r²SCAN single point, 10 runs (8 atoms): from 13 s (256 k-points, light settings) to 68 s (720 k-points, spin-polarised) on 4 vCPUs (Intel Xeon), summing to 5.5 min.", "r²SCAN single point, 15 runs (spin-polarised): from 10 s (16 atoms, 128 k-points, light settings) to 93 s (32 atoms, 192 k-points) on 16 vCPUs, summing to 7.5 min.", "r²SCAN relaxation, 6 runs (spin-polarised): from 12 s (8 atoms, 294 k-points, 5 steps) to 1.7 min (32 atoms, 72 k-points, 4 steps) on 16 vCPUs, summing to 3.6 min.", "r²SCAN single point with band energies (16 atoms, 360 k-points, bands at 184 k-points, spin-polarised): 2.5 min on 16 vCPUs (Intel Xeon).", "r²SCAN single point with density of states (16 atoms, 5×5×5 k-mesh, 10×10×10 k-mesh for the density of states, spin-polarised): 34 s on 16 vCPUs (AMD EPYC).", "r²SCAN+SOC single point with density of states (16 atoms, 5×5×5 k-mesh, 10×10×10 k-mesh for the density of states): 6.7 min on 16 vCPUs (Intel Xeon).", "Together these used 5.9 vCPU-hours."]}}